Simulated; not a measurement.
{"material": "amorphous SiO₂/largely crystalline HfO₂ with an oxide layer of 50% B and 50% Mg", "family": "dipole layers between amorphous silica and largely crystalline hafnia", "design": {"dopant": "Mg", "codopant": "B", "share": 50}, "added_cations_1e14_per_cm2": {"B": 3.63, "Mg": 3.63}, "method": "Learned potentials made this structure. NEP89 quenched the two films, and PET-MAD relaxed them, and then, with every mass set to 25 u, melted the middle of the stack at 5000 K, held it at 3200 K for 4.5 ps, cooled it to 1400 K in 9 ps and then to 100 K, and relaxed it. r²SCAN at 500 eV (PAW, Γ point, dipole correction) then relaxed it for up to 12 steps, towards 0.12 eV/Å. Atoms tagged 0 stayed where the potentials put them, and those tagged 2 moved as one body. The undoped stacks' and crystalline oxides' values were calculated beforehand in the DFT code, with the same PAW files. A threshold shift is the vacuum step of a blank, which is the same stack with a layer of HfO₂, less this stack's.", "check_against_measurements": "This method missed its check: for six elements, differences between mean shifts were 0.32 V off, where 0.25 was allowed and predicting no change gives 0.44. That supports a large change's direction, and not its size. The other quantities are unchecked.", "limits": "There is no silicon channel, gate metal or fixed charge, and the layer was put at the interface by hand. The potentials have no explicit long-range electrostatics. PET-MAD's energies favour large dipoles more than r²SCAN's do, so it probably exaggerates differences between layers. The slab's free faces can set its gap. The melt's height is fixed by an assumed volume for each oxide, which the added thickness mostly repeats.", "note": "This is one small glass. Its step scatters from glass to glass by 0.6 to 1.2 V, depending on the layer, so only the mean of many is a prediction. A state's shares are as the DFT code divides it among the atoms, and another division would give other shares.", "zero_of_the_shifts": "The blank only adds HfO₂ to HfO₂, which should shift nothing, yet its vacuum step lies 0.26 ± 0.05 V from that of the stack with no layer, for an unknown cause. So the zero of these shifts is unsure by about that much, and those from the blank were mostly more negative than the measured ones. This layer's mean shift is negative from the blank and positive from the stack with no layer, so the calculation doesn't show which way it moves a threshold.", "threshold_shift_of_all_cells_V": {"mean": -0.23, "standard_error": 0.079, "cells": 127, "mean_from_the_stack_with_no_layer": 0.039}, "r2SCAN": {"vacuum_step_hafnia_less_silica_eV": -1.661, "slab_gap_eV": 3.838, "highest_filled_state_shares": {"Si": 0.04, "O": 0.94, "Hf": 0.0, "Mg": 0.01, "B": 0.0}, "lowest_empty_state_shares": {"Si": 0.0, "O": 0.4, "Hf": 0.6, "Mg": 0.0, "B": 0.0}, "threshold_shift_V": 0.7, "largest_force_left_eV_per_angstrom": 0.056, "dopants": {"B": {"effective_coordination_number": 3.11, "oxygen_bond_angstrom": 1.403, "share_of_its_oxygens_on_Si": 0.18, "share_of_its_oxygens_on_Hf": 0.73}, "Mg": {"effective_coordination_number": 4.08, "oxygen_bond_angstrom": 2.03, "share_of_its_oxygens_on_Si": 0.41, "share_of_its_oxygens_on_Hf": 0.53}}, "Si_O_Si_bridges": 44, "oxygens_on_one_Si": 8, "O_O_bonds": 0}, "structure_from_the_learned_potentials": {"cell_angstrom": [10.5, 10.5, 28.0], "elements": "Si O Si O O Si Si O Si O O O O Si O Si O O O O Si O Si O O Si Si Si O O O O Si O O Si O O O Si O O O Si O Si O O O O O O O Si Si O O O O O O O Si Si Si O Si O O Si O O Hf Hf Hf Hf Hf O O O Hf Hf O Hf Hf O O O O O O Hf O O O O O O Hf Hf O Hf O O O O O O Hf O O O Hf O Hf O Hf Hf O O O O O Hf O Hf O O O O O Hf Hf O Hf Hf O O O O O O O O Mg O Mg O O Mg B B O O O B O Mg B O O O", "tags": "111100101001000000000101111000010101001010100010101100110001111111110011222122222111221121121212111112121112121222121121221212121221122121112122111111111111111111", "positions_angstrom": [[7.763, 5.051, 8.818], [5.493, 2.359, 11.439], [2.611, 0.22, 13.237], [1.662, 9.623, 12.462], [0.617, 8.298, 5.582], [5.634, 7.336, 8.263], [6.569, 3.669, 11.546], [6.863, 6.361, 8.713], [0.232, 9.068, 11.904], [8.092, 10.269, 7.659], [0.619, 5.64, 5.718], [5.007, 8.085, 9.506], [3.835, 1.949, 5.092], [0.667, 4.243, 6.548], [4.625, 6.351, 7.437], [8.202, 0.136, 6.064], [4.425, 3.103, 7.334], [7.179, 9.641, 5.252], [0.771, 4.534, 8.147], [8.822, 2.155, 8.293], [4.677, 1.736, 8.172], [7.241, 4.176, 10.133], [8.435, 2.931, 6.926], [2.661, 9.572, 9.421], [7.768, 3.161, 12.513], [2.432, 6.142, 11.349], [4.355, 1.203, 11.015], [1.352, 7.004, 6.178], [7.817, 1.752, 5.941], [5.42, 7.312, 5.091], [9.778, 3.491, 6.226], [0.34, 8.776, 10.282], [3.579, 0.453, 5.735], [9.758, 10.372, 12.071], [2.006, 3.444, 6.116], [3.819, 8.826, 10.29], [9.753, 10.49, 5.584], [1.272, 7.04, 7.812], [3.178, 7.604, 11.112], [5.799, 8.831, 5.657], [4.632, 10.102, 10.987], [2.869, 7.014, 5.63], [3.175, 1.414, 12.138], [7.788, 0.97, 8.707], [6.238, 1.427, 8.496], [0.658, 9.84, 6.08], [9.283, 5.71, 8.962], [2.009, 0.063, 5.525], [2.119, 6.283, 12.956], [0.725, 9.852, 7.689], [8.255, 0.745, 10.237], [10.11, 7.748, 12.601], [3.978, 0.544, 7.313], [3.627, 3.347, 5.938], [9.689, 6.421, 13.465], [0.487, 0.76, 9.862], [5.976, 8.555, 7.25], [4.214, 4.76, 5.339], [7.401, 4.099, 7.449], [3.204, 4.779, 11.163], [0.129, 6.248, 14.746], [3.889, 1.76, 9.578], [9.35, 3.45, 12.635], [0.457, 5.942, 8.872], [9.748, 1.007, 10.9], [5.718, 4.732, 12.396], [1.069, 9.844, 9.267], [9.693, 5.03, 12.567], [4.566, 9.791, 5.174], [4.319, 6.324, 5.834], [1.945, 0.952, 14.467], [1.109, 6.128, 10.328], [6.849, 4.414, 21.377], [9.437, 2.661, 22.476], [4.186, 9.663, 22.469], [4.842, 9.362, 15.294], [9.439, 9.66, 22.473], [8.29, 0.914, 22.901], [5.44, 6.162, 20.893], [2.718, 6.163, 21.088], [1.603, 4.414, 21.38], [5.422, 6.15, 18.811], [8.047, 6.64, 13.823], [0.206, 2.773, 18.666], [9.436, 6.16, 22.475], [5.48, 4.416, 22.852], [9.588, 7.624, 18.497], [1.393, 4.364, 19.297], [0.23, 7.916, 22.842], [1.284, 9.646, 17.22], [8.793, 2.361, 18.169], [1.603, 7.914, 21.372], [8.356, 1.526, 15.529], [8.288, 4.414, 22.904], [6.401, 2.731, 17.316], [0.229, 4.409, 22.85], [3.828, 9.84, 17.005], [5.358, 0.909, 15.431], [2.164, 6.067, 14.892], [2.617, 8.151, 17.35], [6.386, 9.609, 17.097], [6.852, 7.909, 21.374], [1.058, 2.302, 17.003], [2.716, 2.666, 21.092], [3.957, 1.096, 18.779], [4.221, 7.814, 18.552], [1.649, 6.377, 17.04], [0.191, 2.656, 20.894], [5.01, 2.825, 18.744], [7.97, 6.16, 21.082], [6.652, 8.012, 19.265], [5.437, 2.672, 20.893], [6.853, 0.914, 21.374], [2.716, 9.664, 21.081], [0.1, 9.568, 18.781], [5.479, 0.915, 22.841], [7.536, 0.984, 17.272], [5.115, 9.852, 18.749], [8.29, 7.906, 22.901], [6.946, 6.169, 17.373], [7.965, 2.665, 21.087], [3.039, 7.917, 22.899], [8.838, 10.022, 17.943], [4.186, 2.665, 22.478], [1.491, 7.949, 19.239], [1.6, 0.913, 21.374], [9.76, 2.857, 14.136], [3.039, 0.912, 22.9], [9.664, 4.744, 18.106], [0.188, 9.665, 20.888], [5.48, 7.914, 22.845], [7.879, 8.117, 17.606], [7.826, 4.237, 17.534], [3.039, 4.417, 22.909], [4.188, 6.164, 22.478], [0.508, 6.094, 18.692], [5.439, 9.659, 20.886], [6.529, 0.823, 19.179], [6.142, 7.774, 14.622], [6.676, 4.403, 19.29], [0.195, 6.159, 20.895], [1.026, 0.9, 19.238], [0.23, 0.909, 22.848], [7.962, 9.661, 21.092], [3.97, 3.598, 12.427], [8.182, 3.924, 15.573], [2.445, 0.907, 17.351], [4.232, 5.154, 15.152], [3.953, 2.744, 16.364], [1.042, 2.487, 15.085], [4.654, 2.049, 15.347], [7.528, 7.59, 14.701], [3.329, 7.783, 15.481], [4.21, 4.627, 18.558], [10.023, 2.5, 11.51], [8.68, 2.755, 15.099], [2.266, 4.003, 14.914], [5.739, 5.812, 14.009], [3.676, 3.836, 15.199], [8.279, 8.154, 15.65], [4.409, 2.887, 14.252], [3.926, 9.879, 13.686]]}, "structure_after_r2SCAN": {"cell_angstrom": [10.5, 10.5, 28.0], "elements": "Si O Si O O Si Si O Si O O O O Si O Si O O O O Si O Si O O Si Si Si O O O O Si O O Si O O O Si O O O Si O Si O O O O O O O Si Si O O O O O O O Si Si Si O Si O O Si O O Hf Hf Hf Hf Hf O O O Hf Hf O Hf Hf O O O O O O Hf O O O O O O Hf Hf O Hf O O O O O O Hf O O O Hf O Hf O Hf Hf O O O O O Hf O Hf O O O O O Hf Hf O Hf Hf O O O O O O O O Mg O Mg O O Mg B B O O O B O Mg B O O O", "tags": "111100101001000000000101111000010101001010100010101100110001111111110011222122222111221121121212111112121112121222121121221212121221122121112122111111111111111111", "positions_angstrom": [[7.753, 5.049, 8.803], [5.433, 2.338, 11.401], [2.53, 0.258, 13.18], [1.632, 9.61, 12.432], [0.617, 8.298, 5.582], [5.634, 7.336, 8.263], [6.489, 3.654, 11.486], [6.863, 6.361, 8.713], [0.183, 9.094, 11.879], [8.092, 10.269, 7.659], [0.619, 5.64, 5.718], [5.009, 8.091, 9.505], [3.835, 1.949, 5.092], [0.667, 4.243, 6.548], [4.625, 6.351, 7.437], [8.202, 0.136, 6.064], [4.425, 3.103, 7.334], [7.179, 9.641, 5.252], [0.771, 4.534, 8.147], [8.822, 2.155, 8.293], [4.677, 1.736, 8.172], [7.188, 4.172, 10.096], [8.435, 2.931, 6.926], [2.642, 9.567, 9.413], [7.704, 3.121, 12.408], [2.395, 6.152, 11.294], [4.294, 1.199, 10.984], [1.352, 7.004, 6.178], [7.817, 1.752, 5.941], [5.42, 7.312, 5.091], [9.778, 3.491, 6.226], [0.294, 8.8, 10.262], [3.579, 0.453, 5.735], [9.762, 10.43, 12.068], [2.006, 3.444, 6.116], [3.804, 8.822, 10.271], [9.753, 10.49, 5.584], [1.272, 7.04, 7.812], [3.164, 7.598, 11.082], [5.799, 8.831, 5.657], [4.594, 10.107, 10.972], [2.869, 7.014, 5.63], [3.083, 1.436, 12.074], [7.788, 0.97, 8.707], [6.238, 1.427, 8.496], [0.658, 9.84, 6.08], [9.271, 5.706, 8.937], [2.009, 0.063, 5.525], [2.027, 6.314, 12.878], [0.725, 9.852, 7.689], [8.253, 0.743, 10.232], [10.02, 7.799, 12.57], [3.978, 0.544, 7.313], [3.627, 3.347, 5.938], [9.575, 6.428, 13.338], [0.49, 0.777, 9.85], [5.976, 8.555, 7.25], [4.214, 4.76, 5.339], [7.401, 4.099, 7.449], [3.146, 4.778, 11.121], [0.011, 6.155, 14.605], [3.844, 1.76, 9.549], [9.262, 3.514, 12.492], [0.44, 5.945, 8.848], [9.744, 1.033, 10.873], [5.646, 4.695, 12.362], [1.057, 9.854, 9.26], [9.554, 5.094, 12.357], [4.566, 9.791, 5.174], [4.319, 6.324, 5.834], [1.831, 0.972, 14.405], [1.066, 6.155, 10.305], [6.531, 4.495, 21.124], [9.119, 2.742, 22.222], [3.868, 9.744, 22.215], [4.685, 9.253, 15.191], [9.121, 9.742, 22.22], [7.972, 0.995, 22.648], [5.122, 6.243, 20.639], [2.4, 6.244, 20.835], [1.285, 4.495, 21.126], [5.129, 6.208, 18.555], [7.937, 6.635, 13.688], [-0.103, 2.85, 18.408], [9.118, 6.241, 22.222], [5.162, 4.498, 22.598], [9.313, 7.704, 18.282], [1.088, 4.438, 19.057], [-0.088, 7.997, 22.588], [0.985, 9.707, 16.966], [8.49, 2.444, 17.875], [1.285, 7.995, 21.118], [8.145, 1.65, 15.282], [7.97, 4.495, 22.65], [6.128, 2.839, 17.072], [-0.089, 4.49, 22.596], [3.553, 9.882, 16.785], [5.332, 0.937, 15.472], [2.054, 6.024, 14.784], [2.328, 8.227, 17.159], [6.095, 9.559, 16.882], [6.534, 7.99, 21.12], [0.814, 2.405, 16.779], [2.398, 2.747, 20.838], [3.646, 1.138, 18.57], [3.925, 7.884, 18.366], [1.433, 6.421, 16.847], [-0.127, 2.737, 20.64], [4.713, 2.868, 18.487], [7.652, 6.241, 20.828], [6.376, 8.051, 19.03], [5.119, 2.753, 20.639], [6.535, 0.995, 21.12], [2.398, 9.746, 20.827], [-0.218, 9.662, 18.512], [5.161, 0.996, 22.587], [7.188, 1.041, 16.931], [4.818, 9.916, 18.53], [7.972, 7.988, 22.648], [6.647, 6.24, 17.097], [7.647, 2.746, 20.834], [2.721, 7.998, 22.645], [8.517, 10.094, 17.678], [3.868, 2.746, 22.225], [1.202, 8.041, 18.991], [1.282, 0.994, 21.121], [9.628, 3.022, 14.032], [2.721, 0.993, 22.646], [9.39, 4.827, 17.841], [-0.13, 9.746, 20.634], [5.162, 7.995, 22.591], [7.615, 8.158, 17.375], [7.55, 4.305, 17.294], [2.721, 4.498, 22.655], [3.87, 6.245, 22.224], [0.222, 6.163, 18.455], [5.121, 9.74, 20.632], [6.219, 0.907, 18.888], [5.986, 7.697, 14.467], [6.397, 4.5, 19.038], [-0.123, 6.24, 20.641], [0.701, 0.977, 18.987], [-0.088, 0.99, 22.594], [7.644, 9.742, 20.838], [3.883, 3.587, 12.38], [7.86, 4.042, 15.298], [2.172, 0.961, 17.056], [4.139, 5.105, 15.116], [3.74, 2.701, 16.255], [0.874, 2.538, 14.872], [4.581, 2.046, 15.306], [7.38, 7.604, 14.521], [3.195, 7.76, 15.343], [3.922, 4.679, 18.342], [10.007, 2.546, 11.436], [8.458, 2.888, 14.885], [2.201, 3.959, 14.658], [5.757, 5.668, 14.037], [3.573, 3.798, 15.083], [8.111, 8.253, 15.432], [4.397, 2.86, 14.196], [3.884, 9.987, 13.624]]}, "run_times": ["melt and quench of 2 cells with the learned potential PET-MAD, 64 runs (162 atoms): 2,674 to 4,575 s each on 4 vCPUs (AMD EPYC, Intel Xeon).", "r²SCAN relaxation, 128 runs (162 atoms): 99 to 1,332 s each on 16 vCPUs (AMD EPYC, Intel Xeon).", "HSE06 single point, 4 runs (162 atoms): 365 to 832 s each on 16 vCPUs (AMD EPYC, Intel Xeon)."]}